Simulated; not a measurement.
{"film": "amorphous Ga₂O₃", "defect": "one added H", "method": "Plane-wave PAW DFT in VASP 6.6.1, with the potentials In_d, Ga_d_GW, Zn, O and H, at 450 eV, in a periodic amorphous cell of about 72 metal atoms, made self-consistent at the one k-point (¼, ¼, ¼). Each run begins with a rough one in PBEsol, which in a charged cell gives a BRMIX warning, as it starts from neutral atoms. Every run is a single point at a structure that r²SCAN relaxed in our DFT code, in a cell that a learned potential had quenched. A defect's structure is a minimum from a search about one site. It needn't be the lowest there, nor its charge the stable one. The cell has one defect for about 100 O, and a uniform background cancels any charge. Its O are matched to the perfect film's by the least movement, which also names any vacant site, and a distance from the defect is from the nearest of that site and its H. r²SCAN and LAK are meta-GGAs, and HSE06 is a screened hybrid. A quadrupole coupling, as NMR sees it, is C_Q = eQV_zz/h, where V_zz is the largest principal value in size of the electric field gradient at the nucleus, with the atoms at rest and no spin. η is that tensor's asymmetry, from 0 to 1, and near 1 the sign of C_Q means little. Q is 2.85783 for ²H, −25.58 for ¹⁷O, 772 for ¹¹⁵In, 107 for ⁷¹Ga and 122 for ⁶⁷Zn, in mb (Pyykkö, Mol. Phys. 116, 1328, 2018), the last good to 8%. The cores are frozen, so their polarisation is left out. The atoms described are any H, any hydroxyl's O, the nearest metal to any H on metal and, where electrons are trapped, the nearby metal or pair of metals whose spheres gain most s electrons in r²SCAN. Beside an H, those must also match the metals that hold the electrons in our DFT code. If that leaves no O or no metal, the most changed one is added, which is that within 4 Å whose 1s level the defect moves most, up or down. In, Ga and Zn count as bonded to O within 2.65, 2.35 and 2.5 Å, and to H within 2.45, 2.2 and 2.25, and H to O within 1.3.", "film's_making": "The film is modelled by 8 cubic, periodic and stoichiometric cells of 180 atoms, with no surface and no hydrogen of their own. A learned potential cooled each from a melt, at 10 K/ps from 1,900 to 700 K, at no pressure. r²SCAN relaxed the cells to zero pressure, though a cube keeps a shear stress of about 1 GPa, and aged them: it put a vacancy (neutral, and +2) or a proton at each O, or a hydride beside each metal atom, relaxed, undid that and relaxed again, and kept any form that was over 0.04 eV lower with no O–O or metal–metal bond. A wider search can still find lower ones. A sputtered or ALD film isn't made so, and its structure may differ.", "known_errors": "Against PySCF's r²SCAN with all electrons in 11 small molecules, the gradients at In, Ga and Zn were on average 10 to 12% too small with the usual potentials, and 2 to 4% with semicore ones, which free the next s and p shells. With either they were about 4% too small at O, and 3% too large at H. In four cells of amorphous InGaZnO₄, semicore potentials raised In's by 10%, Ga's by 9% and Zn's by 4%. No value here is corrected for that. In five defects' cells with the usual potentials, a cutoff of 600 eV or four k-points moved an element's in r²SCAN by under 1% on average. No larger cell was tried, and no second code has repeated a film.", "lab_check": "Against seven measured couplings of Zn, Ga and O in crystalline oxides and hydroxides, r²SCAN's median miss was 20%, which misses our bar of 15%, LAK's 20% and HSE06's 18%. r²SCAN's were 20 to 26% too small at three Ga, 43% at the one Zn, and up to 17% too large at three O. With semicore potentials, which we tried afterwards, its median miss was 18%. We found none at In or H, or in a film.", "series": "Quadrupole couplings: added H atoms in amorphous Ga₂O₃", "cell": {"name": "cell 1, site 80", "atoms_with_no_defect": "Ga72 O108", "side_Å": 12.95, "film's_density_g/cm³": 5.26}, "charge": "+1", "hydrogen_is": "a hydroxyl", "atoms_within_4_Å_of_the_defect_or_described_below,_by_their_numbers_in_this_cell,_xyz_in_Å": "H 180: 0.00 0.00 0.00; O 151: -0.46 0.70 -0.49; O 170: 1.33 -1.72 1.07; Ga 22: -0.68 2.34 0.48; O 175: 0.67 1.91 1.67; Ga 53: -1.35 0.59 -2.20; O 82: 0.23 -2.20 -1.77; Ga 25: 1.79 1.17 -2.00; O 166: 2.68 1.22 -0.43; Ga 71: 1.68 -2.42 -0.63; O 88: 0.48 0.29 -3.01; O 159: 2.51 -1.21 -1.80; Ga 18: -1.55 -2.49 -1.61; O 104: -1.39 -1.68 2.58; Ga 5: 0.00 -2.77 1.97; Ga 31: 2.33 -0.82 2.39; O 152: -2.38 -0.97 -2.34; O 155: -2.53 1.97 -1.43; O 100: -2.39 2.33 1.16; Ga 68: 2.48 2.28 1.12; O 105: 0.77 2.71 -2.24; Ga 42: 1.28 -1.37 -3.32; O 140: 0.98 -0.67 3.63; O 80: -2.47 -2.92 -0.10; O 143: -1.27 1.06 3.53; O 173: 3.15 0.80 2.22", "nuclei": [{"nucleus": "²H of atom 180", "is": "a hydroxyl's H", "neighbours_(and_how_many_O_each_metal_has)": "nearest O at 0.968 and 2.42 Å; its O has Ga at 1.92 Å (4 O), Ga at 1.93 Å (5 O)", "C_Q_MHz": {"r²SCAN": 0.289, "LAK": 0.29, "HSE06": 0.29}, "η": {"r²SCAN": 0.07, "LAK": 0.07, "HSE06": 0.07}}, {"nucleus": "¹⁷O of atom 151", "is": "a hydroxyl's O", "neighbours_(and_how_many_O_each_metal_has)": "Ga at 1.92 Å (4 O), Ga at 1.93 Å (5 O); H at 0.968 Å", "from_the_defect_Å": 0.97, "in_the_perfect_film": "Ga at 1.85 Å (4 O), Ga at 1.85 Å (5 O), Ga at 2.08 Å (6 O)", "moved_from_there_Å": 0.4, "in_the_perfect_film_in_r²SCAN": {"C_Q_MHz": 4.35, "η": 0.51}, "C_Q_MHz": {"r²SCAN": 7.41, "LAK": -7.27, "HSE06": 7.54}, "η": {"r²SCAN": 0.93, "LAK": 0.99, "HSE06": 0.9}}, {"nucleus": "⁷¹Ga of atom 53", "is": "the most changed metal within 4 Å", "neighbours": "O at 1.87, 1.88, 1.93, 1.98 and 2.02 Å; nearest metal Ga at 2.82 Å", "from_the_defect_Å": 2.64, "in_the_perfect_film": "O at 1.85, 1.88, 1.89, 1.97 and 2.12 Å; nearest metal Ga at 2.79 Å", "moved_from_there_Å": 0.03, "in_the_perfect_film_in_r²SCAN": {"C_Q_MHz": -21.7, "η": 0.49}, "C_Q_MHz": {"r²SCAN": -13.5, "LAK": -13.5, "HSE06": -13.8}, "η": {"r²SCAN": 0.09, "LAK": 0.1, "HSE06": 0.11}}], "other_atoms_within_4_Å": {"columns": "the atom (and its neighbours), its distance from the defect in Å, C_Q in MHz in the perfect film in r²SCAN, the same here in r²SCAN, LAK and HSE06, and η here in r²SCAN", "rows": ["O 170 (Ga3) 2.42 6.40 5.27 4.86 5.49 0.48", "Ga 22 (4 O) 2.48 -13.9 21.6 21.8 22.3 0.42", "O 175 (Ga3) 2.62 5.51 5.45 5.09 5.64 0.17", "O 82 (Ga3) 2.83 5.44 5.17 4.85 5.33 0.52", "Ga 25 (4 O, was 6 O) 2.93 -24.5 -20.9 -21.1 -21.7 0.61", "O 166 (Ga3) 2.98 4.92 5.20 4.90 5.38 0.18", "Ga 71 (4 O) 3.01 10.6 10.8 11.0 11.1 0.61", "O 88 (Ga4) 3.07 2.64 3.67 3.49 3.78 0.31", "O 159 (Ga3, was Ga4) 3.32 -2.23 2.80 2.65 2.94 0.86", "Ga 18 (4 O) 3.35 -17.0 -16.2 -16.4 -17.0 0.41", "O 104 (Ga3) 3.38 6.26 6.12 5.77 6.27 0.67", "Ga 5 (4 O) 3.40 16.6 18.4 18.6 18.9 0.65", "Ga 31 (4 O) 3.43 -13.7 -12.5 -12.4 -13.0 0.79", "O 152 (Ga3) 3.48 6.38 6.44 5.99 6.64 0.30", "O 155 (Ga3) 3.51 3.75 3.76 3.44 4.01 0.77", "O 100 (Ga3) 3.53 6.06 6.10 5.68 6.29 0.25", "Ga 68 (5 O) 3.54 -21.0 -17.7 -17.9 -18.1 0.96", "O 105 (Ga3) 3.60 5.36 4.83 4.53 5.00 0.41", "Ga 42 (5 O) 3.81 14.2 15.7 15.8 16.2 0.62", "O 140 (Ga3) 3.82 5.59 5.55 5.18 5.74 0.49", "O 80 (Ga3) 3.83 4.41 4.24 3.95 4.40 0.72", "O 143 (Ga4) 3.90 3.06 3.13 2.96 3.23 0.76", "O 173 (Ga3) 3.94 5.43 5.45 5.11 5.65 0.33"]}, "run_times": ["r²SCAN ground state, with core levels and field gradients, in VASP, 2 runs (180 to 181 atoms): 492 to 884 s each on 16 vCPUs (AMD EPYC).", "LAK ground state, with core levels and field gradients, in VASP (181 atoms): 584 s on 16 vCPUs (AMD EPYC).", "HSE06 ground state, with core levels and field gradients, in VASP (181 atoms): 3,851 s on 16 vCPUs (AMD EPYC)."]}